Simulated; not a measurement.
{"formula": "Li2HgS2", "space_group": "C2/m", "property": "refractive index and optical absorption", "method": {"name": "r²SCAN by independent particles, moved to HSE06's gap, without excitons, local fields, phonons or spin–orbit coupling", "program": "dft", "known_error": "In our tests on 54 crystals with direct gaps over 1.2 eV, it missed the refractive index measured below the gap by 3% on average, while Abbe numbers were about a quarter too high, and absorption near the edge was often only half the measured."}, "notes": ["If p, d or f levels of Hg form a band edge, spin–orbit coupling mixes them, which can brighten a weak or forbidden transition, though not one that parity forbids, and can shrink the spread between polarisations.", "The onsets share the error of HSE06's gap. In our tests on 150 semiconductors to which it gave 1 to 4 eV, HSE06 missed the measured gap by 0.3 eV on average, and was up to about 1 eV too narrow in ionic ones.", "Coordinates of k are in the reciprocal axes of the conventional cell.", "The remaining notes are on the crystal's structure and ground state.", "The gap in r²SCAN is typically 20 to 30% too narrow, by our tests."], "caution": "The crystal's structure or ground state is in some doubt; see the notes after the results.", "structure": {"cell": {"a": 13.835, "b": 4.331, "c": 9.503, "beta": 127.26}, "sites": [["Li", "4i", 0.0477, 0, 0.1895], ["Li", "4i", 0.3364, 0, 0.0436], ["Hg", "4i", 0.3244, 0, 0.3909], ["S", "4i", 0.1768, 0, 0.0836], ["S", "4i", 0.451, 0, 0.6959]], "relaxed_in": "r²SCAN", "starting_structure": "a calculated one from the Alexandria database"}, "values": {"refractive_index_at_long_wavelengths": 2.08, "electronic_permittivity": 4.31, "refractive_index_at_589_nm": 2.16, "refractive_index_at_589_nm_by_polarisation": {"along b": 1.89, "at 7° from a": 2.0, "nearly perpendicular to the ab plane": 2.55}, "birefringence_at_long_wavelengths": 0.568, "birefringence_at_589_nm": 0.656, "abbe_number": 17, "onset_of_direct_absorption_at_1_per_μm_eV": 3.79, "onset_above_band_gap_eV": 0.36, "onset_of_direct_absorption_at_10_per_μm_eV": 4.33, "direct_absorption_at_589_nm_per_μm": 0, "efficiency_of_an_ideal_solar_cell_0.5_μm_thick_by_direct_absorption_percent": 0.3}, "ground_state": {"method": "r²SCAN", "program": "dft", "energy_above_hull_meV_per_atom": 41, "magnetic_order": "none"}, "notes_on_the_results": {"notes": ["Every transition is moved up by 0.70 eV, which makes the least direct gap 3.71 eV, as in HSE06. The band gap in HSE06 is 3.43 eV, and without phonons nothing is absorbed between the two.", "The transition across r²SCAN's least direct gap, at the zone-boundary point k = (1, 0, −0.5), is forbidden or nearly so: its Kane energy 2|p|²/m is under 0.01 eV. The first transition at that point whose mean Kane energy is 1 eV or more lies 1.43 eV higher.", "Some polarisation reaches 1 per μm at 3.74 eV, and at 4.08 eV all of them do, a spread of 0.35 eV. The first polarisation lies at 12° from a and the last at 24° from c, 89° apart.", "Up to 11 eV, the mean ε₂, smoothed by 0.1 eV, has peaks of 6.7 at 5.0 eV, 7.6 at 6.1 eV and 4.8 at 8.6 eV.", "The remaining notes are on the crystal's structure and ground state.", "Learned potentials relaxed some other structures of this formula and put them higher, and DFT didn't calculate them, so one may still be lower."]}, "run_times": {"this_property": ["HSE06 single point with band energies (10 atoms, 54 k-points, bands at 8 k-points): 11 s on 16 vCPUs (AMD EPYC).", "r²SCAN single point with independent-particle optics (10 atoms, 81 k-points, 81 bands, k·p interpolation between the k-points): 27 s on 4 vCPUs (AMD EPYC).", "r²SCAN single point with independent-particle optics (10 atoms, 81 k-points, 1 k-point for the optics, 20 empty bands): 9 s on 4 vCPUs (Intel Xeon).", "Together these used 5.3 vCPU-minutes."]}}